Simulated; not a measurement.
{"material": "amorphous Al₀.₈Si₀.₂O₀.₃₆N₀.₈₃ on 4H-SiC", "family": "amorphous insulators on GaN and silicon carbide", "design": {"channel": "4H-SiC", "host": "Al", "guest": "Si", "share": 0.2, "nitrogen": 0.7}, "what": "one periodic stack of amorphous Al₀.₈Si₀.₂O₀.₃₆N₀.₈₃ and 4H-SiC(0001), with two interfaces", "formula": "Al48C120H24N56O24Si132", "method": "Quenched from the melt with the learned potential PET-MAD, and partly relaxed in r²SCAN with the channel's inner planes held. The barriers use this stack's line-up, HSE06 edges for the channel, and dielectric-dependent PBE0 edges for the vibrating glass. The channel is two mirrored halves, whose backs are capped with hydrogen and face each other across a gap.", "check_against_measurements": {"summary": "Barriers for holes were compared with 18 photoemission values from three groups, mostly of simple oxides on GaN. A change of insulator within one group's values was 0.63 eV off, against 1.03 eV for predicting no change, but among the metal oxides alone it was hardly better than predicting no change. Barriers for electrons failed the same check (1.6 eV off, no better than no change), and oxynitrides, the interface's own dipole and the other properties are unchecked.", "properties": {"barrier for holes": {"bar": "missed, with an error in a change of 0.63 eV, where 0.5 was allowed and predicting no change gives 1.03", "least_change_taken_as_resolved": "0.65 eV"}}, "failed": {"barrier for electrons": "an error in a change of 1.63 eV, against a bar of 0.50 and 1.60 for predicting no change"}}, "known_limit": "Against 12 measured cases on GaN and SiC, ten of this method's conduction edges were within about 0.8 eV, as often high as low. MgO's was about 3 eV too low, and that of an oxide of Al and Ti 1.5 eV too high. So a change in the barrier for electrons between insulators was no better than predicting none.", "caveats": ["By our own rule, a cell is partly crystallised if its cations' strongest Bragg peak is over half a perfect crystal's. Glassy ones have 0.15 to 0.4 of it, and some lie between.", "The hybrid's gaps of these glasses can miss those of real films by about 2 eV either way. Silica's is 9.9 eV against a measured 8.9 (Afanas'ev and Stesmans, 2000), and MgO's barriers on GaN are 2.3 eV for holes and 0.1 for electrons, against a measured 1.2 and 2.8 (Supardan and colleagues, 2019)."], "quench_ps": 13.8, "partly_crystallised": false, "strongest_bragg_peak_of_the_cations": 0.288, "barriers_ev": {"electrons": 0.514, "holes": 0.911}, "r2scan_gap_at_one_k_point_ev": 2.436, "largest_force_left_ev_angstrom": 0.059, "structure_from_learned_potential": {"lattice_angstrom": [[9.228, 5.328, 0.0], [-9.228, 5.328, 0.0], [0.0, 0.0, 46.332]], "sites_fractional": [["Si", 0.9981, 0.5045, 0.5944], ["Si", 0.1714, 0.8439, 0.5937], ["Si", 0.9946, 0.0021, 0.5902], ["Si", 0.1661, 0.3385, 0.5911], ["Si", 0.3264, 0.6677, 0.5935], ["Si", 0.3342, 0.17, 0.59], ["Si", 0.4988, 0.5017, 0.5924], ["Si", 0.6605, 0.8365, 0.5908], ["Si", 0.5041, 0.0061, 0.5905], ["Si", 0.6687, 0.3396, 0.5912], ["Si", 0.8285, 0.6781, 0.5951], ["Si", 0.8346, 0.1756, 0.5888], ["C", 0.1633, 0.6712, 0.5802], ["C", 0.3356, 0.0035, 0.5776], ["C", 0.1655, 0.1703, 0.5776], ["C", 0.3338, 0.5049, 0.5787], ["C", 0.4937, 0.8339, 0.5781], ["C", 0.5017, 0.3382, 0.5778], ["C", 0.6631, 0.67, 0.5786], ["C", 0.8287, 0.0036, 0.5769], ["C", 0.6671, 0.1729, 0.5767], ["C", 0.8344, 0.5098, 0.58], ["C", 0.0005, 0.8362, 0.5793], ["C", 0.0017, 0.3416, 0.5775], ["Si", 0.1656, 0.6674, 0.5382], ["Si", 0.3334, 0.9999, 0.537], ["Si", 0.1664, 0.1673, 0.537], ["Si", 0.3337, 0.5012, 0.5376], ["Si", 0.4983, 0.8327, 0.5372], ["Si", 0.5006, 0.3344, 0.5371], ["Si", 0.6661, 0.6669, 0.5376], ["Si", 0.8324, 0.0004, 0.5366], ["Si", 0.6665, 0.1677, 0.5364], ["Si", 0.8342, 0.5027, 0.5382], ["Si", 0.0002, 0.8329, 0.5379], ["Si", 0.0005, 0.3352, 0.537], ["C", 0.1667, 0.5, 0.5237], ["C", 0.3333, 0.8333, 0.5237], ["C", 0.1667, 1.0, 0.5237], ["C", 0.3333, 0.3333, 0.5237], ["C", 0.5, 0.6667, 0.5237], ["C", 0.5, 0.1667, 0.5237], ["C", 0.6667, 0.5, 0.5237], ["C", 0.8333, 0.8333, 0.5237], ["C", 0.6667, 1.0, 0.5237], ["C", 0.8333, 0.3333, 0.5237], ["C", 0.0, 0.6667, 0.5237], ["C", 0.0, 0.1667, 0.5237], ["Si", 0.1667, 0.5, 0.4828], ["Si", 0.3333, 0.8333, 0.4828], ["Si", 0.1667, 1.0, 0.4828], ["Si", 0.3333, 0.3333, 0.4828], ["Si", 0.5, 0.6667, 0.4828], ["Si", 0.5, 0.1667, 0.4828], ["Si", 0.6667, 0.5, 0.4828], ["Si", 0.8333, 0.8333, 0.4828], ["Si", 0.6667, 1.0, 0.4828], ["Si", 0.8333, 0.3333, 0.4828], ["Si", 0.0, 0.6667, 0.4828], ["Si", 0.0, 0.1667, 0.4828], ["C", 0.1667, 0.6667, 0.4692], ["C", 0.3333, 0.0, 0.4692], ["C", 0.1667, 0.1667, 0.4692], ["C", 0.3333, 0.5, 0.4692], ["C", 0.5, 0.8333, 0.4692], ["C", 0.5, 0.3333, 0.4692], ["C", 0.6667, 0.6667, 0.4692], ["C", 0.8333, 0.0, 0.4692], ["C", 0.6667, 0.1667, 0.4692], ["C", 0.8333, 0.5, 0.4692], ["C", 0.0, 0.8333, 0.4692], ["C", 0.0, 0.3333, 0.4692], ["Si", 0.1667, 0.6667, 0.4284], ["Si", 0.3333, 0.0, 0.4284], ["Si", 0.1667, 0.1667, 0.4284], ["Si", 0.3333, 0.5, 0.4284], ["Si", 0.5, 0.8333, 0.4284], ["Si", 0.5, 0.3333, 0.4284], ["Si", 0.6667, 0.6667, 0.4284], ["Si", 0.8333, 0.0, 0.4284], ["Si", 0.6667, 0.1667, 0.4284], ["Si", 0.8333, 0.5, 0.4284], ["Si", 0.0, 0.8333, 0.4284], ["Si", 0.0, 0.3333, 0.4284], ["C", 1.0, 0.5, 0.415], ["C", 0.1667, 0.8333, 0.415], ["C", 0.0, 0.0, 0.415], ["C", 0.1667, 0.3333, 0.415], ["C", 0.3333, 0.6667, 0.415], ["C", 0.3333, 0.1667, 0.415], ["C", 0.5, 0.5, 0.415], ["C", 0.6667, 0.8333, 0.415], ["C", 0.5, 1.0, 0.415], ["C", 0.6667, 0.3333, 0.415], ["C", 0.8333, 0.6667, 0.415], ["C", 0.8333, 0.1667, 0.415], ["Si", 1.0, 0.5, 0.3741], ["Si", 0.1667, 0.8333, 0.3741], ["Si", 0.0, 0.0, 0.3741], ["Si", 0.1667, 0.3333, 0.3741], ["Si", 0.3333, 0.6667, 0.3741], ["Si", 0.3333, 0.1667, 0.3741], ["Si", 0.5, 0.5, 0.3741], ["Si", 0.6667, 0.8333, 0.3741], ["Si", 0.5, 1.0, 0.3741], ["Si", 0.6667, 0.3333, 0.3741], ["Si", 0.8333, 0.6667, 0.3741], ["Si", 0.8333, 0.1667, 0.3741], ["C", 0.1667, 0.6667, 0.3605], ["C", 0.3333, 0.0, 0.3605], ["C", 0.1667, 0.1667, 0.3605], ["C", 0.3333, 0.5, 0.3605], ["C", 0.5, 0.8333, 0.3605], ["C", 0.5, 0.3333, 0.3605], ["C", 0.6667, 0.6667, 0.3605], ["C", 0.8333, 0.0, 0.3605], ["C", 0.6667, 0.1667, 0.3605], ["C", 0.8333, 0.5, 0.3605], ["C", 0.0, 0.8333, 0.3605], ["C", 0.0, 0.3333, 0.3605], ["H", 0.1667, 0.6667, 0.3374], ["H", 0.3333, 0.0, 0.3374], ["H", 0.1667, 0.1667, 0.3374], ["H", 0.3333, 0.5, 0.3374], ["H", 0.5, 0.8333, 0.3374], ["H", 0.5, 0.3333, 0.3374], ["H", 0.6667, 0.6667, 0.3374], ["H", 0.8333, 0.0, 0.3374], ["H", 0.6667, 0.1667, 0.3374], ["H", 0.8333, 0.5, 0.3374], ["H", 0.0, 0.8333, 0.3374], ["H", 0.0, 0.3333, 0.3374], ["Si", 0.0046, 0.4978, 0.0006], ["Si", 0.1714, 0.8366, 0.9998], ["Si", 0.0061, 0.0037, 0.9993], ["Si", 0.1733, 0.335, 0.0], ["Si", 0.3422, 0.6703, 0.0001], ["Si", 0.3375, 0.1684, 0.9997], ["Si", 0.5045, 0.5, 0.9996], ["Si", 0.6678, 0.8337, 0.9982], ["Si", 0.5052, 0.9997, 0.9993], ["Si", 0.6664, 0.3323, 0.9987], ["Si", 0.8361, 0.67, 0.0002], ["Si", 0.8393, 0.1704, 0.0005], ["C", 0.1714, 0.6679, 0.0127], ["C", 0.3385, 0.0003, 0.013], ["C", 0.1702, 0.1674, 0.0141], ["C", 0.3385, 0.5038, 0.0137], ["C", 0.5046, 0.8355, 0.0135], ["C", 0.5039, 0.334, 0.0141], ["C", 0.6707, 0.6697, 0.0133], ["C", 0.8358, 0.0011, 0.0121], ["C", 0.6697, 0.1667, 0.0131], ["C", 0.8364, 0.5008, 0.0119], ["C", 0.0042, 0.8345, 0.0135], ["C", 0.0041, 0.3338, 0.0142], ["Si", 0.1677, 0.6669, 0.0542], ["Si", 0.3344, 0.0002, 0.054], ["Si", 0.1673, 0.1668, 0.0542], ["Si", 0.3343, 0.5007, 0.0542], ["Si", 0.5009, 0.8337, 0.0543], ["Si", 0.5006, 0.3334, 0.0542], ["Si", 0.6672, 0.6673, 0.054], ["Si", 0.8336, 1.0, 0.0537], ["Si", 0.6665, 0.1663, 0.0541], ["Si", 0.8333, 0.5, 0.0538], ["Si", 0.0008, 0.8337, 0.0542], ["Si", 0.0007, 0.3331, 0.0546], ["C", 0.1667, 0.5, 0.0678], ["C", 0.3333, 0.8333, 0.0678], ["C", 0.1667, 1.0, 0.0678], ["C", 0.3333, 0.3333, 0.0678], ["C", 0.5, 0.6667, 0.0678], ["C", 0.5, 0.1667, 0.0678], ["C", 0.6667, 0.5, 0.0678], ["C", 0.8333, 0.8333, 0.0678], ["C", 0.6667, 1.0, 0.0678], ["C", 0.8333, 0.3333, 0.0678], ["C", 0.0, 0.6667, 0.0678], ["C", 0.0, 0.1667, 0.0678], ["Si", 0.1667, 0.5, 0.1087], ["Si", 0.3333, 0.8333, 0.1087], ["Si", 0.1667, 1.0, 0.1087], ["Si", 0.3333, 0.3333, 0.1087], ["Si", 0.5, 0.6667, 0.1087], ["Si", 0.5, 0.1667, 0.1087], ["Si", 0.6667, 0.5, 0.1087], ["Si", 0.8333, 0.8333, 0.1087], ["Si", 0.6667, 1.0, 0.1087], ["Si", 0.8333, 0.3333, 0.1087], ["Si", 0.0, 0.6667, 0.1087], ["Si", 0.0, 0.1667, 0.1087], ["C", 0.1667, 0.6667, 0.1223], ["C", 0.3333, 0.0, 0.1223], ["C", 0.1667, 0.1667, 0.1223], ["C", 0.3333, 0.5, 0.1223], ["C", 0.5, 0.8333, 0.1223], ["C", 0.5, 0.3333, 0.1223], ["C", 0.6667, 0.6667, 0.1223], ["C", 0.8333, 0.0, 0.1223], ["C", 0.6667, 0.1667, 0.1223], ["C", 0.8333, 0.5, 0.1223], ["C", 0.0, 0.8333, 0.1223], ["C", 0.0, 0.3333, 0.1223], ["Si", 0.1667, 0.6667, 0.163], ["Si", 0.3333, 0.0, 0.163], ["Si", 0.1667, 0.1667, 0.163], ["Si", 0.3333, 0.5, 0.163], ["Si", 0.5, 0.8333, 0.163], ["Si", 0.5, 0.3333, 0.163], ["Si", 0.6667, 0.6667, 0.163], ["Si", 0.8333, 0.0, 0.163], ["Si", 0.6667, 0.1667, 0.163], ["Si", 0.8333, 0.5, 0.163], ["Si", 0.0, 0.8333, 0.163], ["Si", 0.0, 0.3333, 0.163], ["C", 1.0, 0.5, 0.1765], ["C", 0.1667, 0.8333, 0.1765], ["C", 0.0, 0.0, 0.1765], ["C", 0.1667, 0.3333, 0.1765], ["C", 0.3333, 0.6667, 0.1765], ["C", 0.3333, 0.1667, 0.1765], ["C", 0.5, 0.5, 0.1765], ["C", 0.6667, 0.8333, 0.1765], ["C", 0.5, 1.0, 0.1765], ["C", 0.6667, 0.3333, 0.1765], ["C", 0.8333, 0.6667, 0.1765], ["C", 0.8333, 0.1667, 0.1765], ["Si", 1.0, 0.5, 0.2174], ["Si", 0.1667, 0.8333, 0.2174], ["Si", 0.0, 0.0, 0.2174], ["Si", 0.1667, 0.3333, 0.2174], ["Si", 0.3333, 0.6667, 0.2174], ["Si", 0.3333, 0.1667, 0.2174], ["Si", 0.5, 0.5, 0.2174], ["Si", 0.6667, 0.8333, 0.2174], ["Si", 0.5, 1.0, 0.2174], ["Si", 0.6667, 0.3333, 0.2174], ["Si", 0.8333, 0.6667, 0.2174], ["Si", 0.8333, 0.1667, 0.2174], ["C", 0.1667, 0.6667, 0.231], ["C", 0.3333, 0.0, 0.231], ["C", 0.1667, 0.1667, 0.231], ["C", 0.3333, 0.5, 0.231], ["C", 0.5, 0.8333, 0.231], ["C", 0.5, 0.3333, 0.231], ["C", 0.6667, 0.6667, 0.231], ["C", 0.8333, 0.0, 0.231], ["C", 0.6667, 0.1667, 0.231], ["C", 0.8333, 0.5, 0.231], ["C", 0.0, 0.8333, 0.231], ["C", 0.0, 0.3333, 0.231], ["H", 0.1667, 0.6667, 0.2541], ["H", 0.3333, 0.0, 0.2541], ["H", 0.1667, 0.1667, 0.2541], ["H", 0.3333, 0.5, 0.2541], ["H", 0.5, 0.8333, 0.2541], ["H", 0.5, 0.3333, 0.2541], ["H", 0.6667, 0.6667, 0.2541], ["H", 0.8333, 0.0, 0.2541], ["H", 0.6667, 0.1667, 0.2541], ["H", 0.8333, 0.5, 0.2541], ["H", 0.0, 0.8333, 0.2541], ["H", 0.0, 0.3333, 0.2541], ["Al", 0.2033, 0.1166, 0.7577], ["Al", 0.7118, 0.6802, 0.8311], ["N", 0.002, 0.8247, 0.9091], ["N", 0.4566, 0.9194, 0.8398], ["Al", 0.415, 0.9193, 0.8861], ["Al", 0.1123, 0.5993, 0.7126], ["O", 0.9005, 0.7291, 0.7406], ["Si", 0.5723, 0.0265, 0.809], ["O", 0.0094, 0.0228, 0.8235], ["Al", 0.4292, 0.5839, 0.7613], ["O", 0.1461, 0.6225, 0.9146], ["Si", 0.7507, 0.4324, 0.8622], ["N", 0.2301, 0.9962, 0.7841], ["N", 0.5284, 0.6616, 0.8403], ["N", 0.1423, 0.1602, 0.6672], ["N", 0.7789, 0.2933, 0.6787], ["Al", 0.0018, 0.8405, 0.9484], ["Al", 0.951, 0.596, 0.7532], ["Al", 0.1259, 0.5164, 0.7787], ["N", 0.9604, 0.8923, 0.6819], ["Si", 0.5011, 0.4072, 0.7429], ["N", 0.4057, 0.8096, 0.681], ["O", 0.5938, 0.3435, 0.8775], ["Al", 0.1606, 0.2185, 0.8361], ["Al", 0.8597, 0.9781, 0.7933], ["N", 0.6521, 0.8523, 0.6283], ["Al", 0.1752, 0.9763, 0.8904], ["Al", 0.0257, 0.3279, 0.9462], ["N", 0.2184, 0.8369, 0.8751], ["O", 0.0281, 0.4957, 0.9647], ["Si", 0.831, 0.7107, 0.8924], ["O", 0.8086, 0.7022, 0.6296], ["O", 0.7085, 0.1864, 0.9107], ["Al", 0.5907, 0.5217, 0.6634], ["Al", 0.1599, 0.4831, 0.649], ["Si", 0.8648, 0.2001, 0.8341], ["Si", 0.5147, 0.8388, 0.9438], ["N", 0.3398, 0.1686, 0.9633], ["N", 0.3733, 0.0535, 0.6783], ["Si", 0.7569, 0.4207, 0.6997], ["N", 0.5074, 0.8321, 0.9061], ["Al", 0.3852, 0.205, 0.7], ["Al", 0.4455, 0.7476, 0.8154], ["Al", 0.6836, 0.1765, 0.9472], ["Al", 0.2308, 0.7544, 0.6571], ["N", 0.8713, 0.576, 0.8823], ["O", 0.4759, 0.7327, 0.7361], ["N", 0.8319, 0.1843, 0.6268], ["N", 0.8016, 0.8025, 0.8637], ["Al", 0.8, 0.1491, 0.699], ["O", 0.0027, 0.9879, 0.9644], ["N", 0.9928, 0.4833, 0.633], ["Al", 0.6528, 0.6524, 0.9473], ["Al", 0.9142, 0.6266, 0.8119], ["N", 0.3667, 0.4522, 0.7289], ["O", 0.4357, 0.3529, 0.6752], ["Al", 0.4499, 0.2519, 0.8992], ["Si", 0.383, 0.0462, 0.6422], ["N", 0.4769, 0.8855, 0.785], ["N", 0.9157, 0.5077, 0.7186], ["N", 0.7542, 0.0666, 0.8102], ["Al", 0.2948, 0.8674, 0.7652], ["N", 0.1952, 0.5042, 0.6911], ["O", 0.7317, 0.88, 0.7635], ["O", 0.6894, 0.3427, 0.6267], ["N", 0.4145, 0.9731, 0.734], ["N", 0.2017, 0.1129, 0.7194], ["Al", 0.1712, 0.6634, 0.9496], ["Al", 0.4036, 0.6262, 0.7034], ["O", 0.3487, 0.7007, 0.9626], ["N", 0.5115, 0.9957, 0.9593], ["O", 0.5296, 0.645, 0.6751], ["N", 0.7339, 0.5096, 0.8299], ["Al", 0.5988, 0.7406, 0.8825], ["N", 0.9108, 0.4856, 0.7874], ["O", 0.8542, 0.1031, 0.8642], ["Al", 0.9311, 0.7178, 0.6996], ["N", 0.9854, 0.1774, 0.7115], ["O", 0.0103, 0.0927, 0.769], ["N", 0.179, 0.337, 0.9638], ["N", 0.3403, 0.1654, 0.6266], ["N", 0.3161, 0.5677, 0.7962], ["Si", 0.3438, 0.9079, 0.7002], ["N", 0.5742, 0.184, 0.7974], ["Al", 0.0623, 0.9011, 0.8053], ["N", 0.1643, 0.3359, 0.6287], ["N", 0.3353, 0.2893, 0.8186], ["Al", 0.8582, 0.2317, 0.8903], ["Al", 0.18, 0.2952, 0.8912], ["Al", 0.9979, 0.1619, 0.6437], ["Al", 0.3681, 0.4724, 0.8286], ["Al", 0.1674, 0.3552, 0.7183], ["N", 0.3079, 0.6583, 0.6317], ["O", 0.8343, 0.6876, 0.9636], ["N", 0.3706, 0.0588, 0.9071], ["N", 0.5204, 0.0195, 0.6288], ["O", 0.6706, 0.3161, 0.9638], ["N", 0.5046, 0.4947, 0.9634], ["N", 0.6433, 0.8166, 0.961], ["Al", 0.7398, 0.3563, 0.8083], ["Al", 0.4843, 0.7505, 0.6522], ["O", 0.3399, 0.3218, 0.9113], ["N", 0.4068, 0.2464, 0.7599], ["N", 0.0948, 0.76, 0.819], ["Si", 0.6829, 0.0233, 0.6413], ["N", 0.0279, 0.3012, 0.9081], ["Al", 0.3078, 0.2979, 0.6465], ["Al", 0.3458, 0.0192, 0.9471], ["Si", 0.0575, 0.0718, 0.698], ["N", 0.1572, 0.6724, 0.7538], ["N", 0.6704, 0.6594, 0.9087], ["N", 0.5895, 0.3266, 0.7207], ["Al", 0.3979, 0.1918, 0.797], ["Al", 0.3401, 0.3343, 0.9502], ["Al", 0.9274, 0.183, 0.7492], ["O", 0.8479, 0.1947, 0.9641], ["N", 0.5919, 0.5592, 0.7637], ["Al", 0.8202, 0.8618, 0.6507], ["O", 0.0294, 0.2733, 0.8231], ["N", 0.9753, 0.9953, 0.6264], ["O", 0.4895, 0.484, 0.6281], ["N", 0.7718, 0.0144, 0.671], ["Al", 0.5581, 0.1678, 0.7458], ["N", 0.1262, 0.1073, 0.874], ["O", 0.0766, 0.37, 0.753], ["Al", 0.0617, 0.6851, 0.8929], ["Al", 0.2567, 0.8434, 0.8382], ["Al", 0.5868, 0.9168, 0.7497], ["N", 0.1498, 0.7682, 0.6934], ["Al", 0.1088, 0.9795, 0.6509], ["N", 0.8512, 0.7747, 0.7994], ["Al", 0.9386, 0.9923, 0.8609], ["Si", 0.8246, 0.3388, 0.6436], ["N", 0.7563, 0.5631, 0.6828], ["N", 0.204, 0.8802, 0.6324], ["Al", 0.7611, 0.7274, 0.7624], ["N", 0.8063, 0.3123, 0.8482], ["N", 0.1715, 0.835, 0.9611], ["O", 0.2469, 0.395, 0.8589], ["N", 0.7221, 0.1199, 0.7387]]}, "structure_after_r2scan": {"lattice_angstrom": [[9.228, 5.328, 0.0], [-9.228, 5.328, 0.0], [0.0, 0.0, 46.332]], "sites_fractional": [["Si", 0.9961, 0.4994, 0.5944], ["Si", 0.1693, 0.8398, 0.5933], ["Si", 0.9922, 0.997, 0.59], ["Si", 0.1659, 0.3345, 0.5909], ["Si", 0.3249, 0.6634, 0.5935], ["Si", 0.3334, 0.1662, 0.59], ["Si", 0.498, 0.4974, 0.5925], ["Si", 0.6582, 0.8317, 0.5906], ["Si", 0.5022, 0.0023, 0.5904], ["Si", 0.6678, 0.3359, 0.5911], ["Si", 0.8273, 0.6739, 0.5947], ["Si", 0.8326, 0.1701, 0.5891], ["C", 0.1618, 0.6674, 0.5802], ["C", 0.334, 0.9999, 0.5774], ["C", 0.1642, 0.1664, 0.5776], ["C", 0.3331, 0.5015, 0.5787], ["C", 0.4922, 0.8306, 0.578], ["C", 0.5008, 0.3346, 0.5778], ["C", 0.6616, 0.6661, 0.5785], ["C", 0.8271, 0.9997, 0.5768], ["C", 0.6662, 0.1692, 0.5768], ["C", 0.8333, 0.5062, 0.5799], ["C", 0.9993, 0.8328, 0.579], ["C", 1.0, 0.3368, 0.5777], ["Si", 0.1652, 0.6667, 0.5381], ["Si", 0.3333, 0.9994, 0.5369], ["Si", 0.1662, 0.1667, 0.537], ["Si", 0.3338, 0.5007, 0.5376], ["Si", 0.4979, 0.8321, 0.5372], ["Si", 0.5007, 0.334, 0.5371], ["Si", 0.6656, 0.666, 0.5375], ["Si", 0.832, 0.9998, 0.5366], ["Si", 0.6664, 0.167, 0.5365], ["Si", 0.8341, 0.5021, 0.5382], ["Si", 0.0, 0.8323, 0.5378], ["Si", 0.0001, 0.3343, 0.5371], ["C", 0.1667, 0.5, 0.5237], ["C", 0.3333, 0.8333, 0.5237], ["C", 0.1667, 1.0, 0.5237], ["C", 0.3333, 0.3333, 0.5237], ["C", 0.5, 0.6667, 0.5237], ["C", 0.5, 0.1667, 0.5237], ["C", 0.6667, 0.5, 0.5237], ["C", 0.8333, 0.8333, 0.5237], ["C", 0.6667, 1.0, 0.5237], ["C", 0.8333, 0.3333, 0.5237], ["C", 0.0, 0.6667, 0.5237], ["C", 0.0, 0.1667, 0.5237], ["Si", 0.1667, 0.5, 0.4828], ["Si", 0.3333, 0.8333, 0.4828], ["Si", 0.1667, 1.0, 0.4828], ["Si", 0.3333, 0.3333, 0.4828], ["Si", 0.5, 0.6667, 0.4828], ["Si", 0.5, 0.1667, 0.4828], ["Si", 0.6667, 0.5, 0.4828], ["Si", 0.8333, 0.8333, 0.4828], ["Si", 0.6667, 1.0, 0.4828], ["Si", 0.8333, 0.3333, 0.4828], ["Si", 0.0, 0.6667, 0.4828], ["Si", 0.0, 0.1667, 0.4828], ["C", 0.1667, 0.6667, 0.4692], ["C", 0.3333, 0.0, 0.4692], ["C", 0.1667, 0.1667, 0.4692], ["C", 0.3333, 0.5, 0.4692], ["C", 0.5, 0.8333, 0.4692], ["C", 0.5, 0.3333, 0.4692], ["C", 0.6667, 0.6667, 0.4692], ["C", 0.8333, 0.0, 0.4692], ["C", 0.6667, 0.1667, 0.4692], ["C", 0.8333, 0.5, 0.4692], ["C", 0.0, 0.8333, 0.4692], ["C", 0.0, 0.3333, 0.4692], ["Si", 0.1667, 0.6667, 0.4284], ["Si", 0.3333, 0.0, 0.4284], ["Si", 0.1667, 0.1667, 0.4284], ["Si", 0.3333, 0.5, 0.4284], ["Si", 0.5, 0.8333, 0.4284], ["Si", 0.5, 0.3333, 0.4284], ["Si", 0.6667, 0.6667, 0.4284], ["Si", 0.8333, 0.0, 0.4284], ["Si", 0.6667, 0.1667, 0.4284], ["Si", 0.8333, 0.5, 0.4284], ["Si", 0.0, 0.8333, 0.4284], ["Si", 0.0, 0.3333, 0.4284], ["C", 1.0, 0.5, 0.415], ["C", 0.1667, 0.8333, 0.415], ["C", 0.0, 0.0, 0.415], ["C", 0.1667, 0.3333, 0.415], ["C", 0.3333, 0.6667, 0.415], ["C", 0.3333, 0.1667, 0.415], ["C", 0.5, 0.5, 0.415], ["C", 0.6667, 0.8333, 0.415], ["C", 0.5, 1.0, 0.415], ["C", 0.6667, 0.3333, 0.415], ["C", 0.8333, 0.6667, 0.415], ["C", 0.8333, 0.1667, 0.415], ["Si", 1.0, 0.5, 0.3741], ["Si", 0.1667, 0.8333, 0.3741], ["Si", 0.0, 0.0, 0.3741], ["Si", 0.1667, 0.3333, 0.3741], ["Si", 0.3333, 0.6667, 0.3741], ["Si", 0.3333, 0.1667, 0.3741], ["Si", 0.5, 0.5, 0.3741], ["Si", 0.6667, 0.8333, 0.3741], ["Si", 0.5, 1.0, 0.3741], ["Si", 0.6667, 0.3333, 0.3741], ["Si", 0.8333, 0.6667, 0.3741], ["Si", 0.8333, 0.1667, 0.3741], ["C", 0.1667, 0.6667, 0.3605], ["C", 0.3333, 0.0, 0.3605], ["C", 0.1667, 0.1667, 0.3605], ["C", 0.3333, 0.5, 0.3605], ["C", 0.5, 0.8333, 0.3605], ["C", 0.5, 0.3333, 0.3605], ["C", 0.6667, 0.6667, 0.3605], ["C", 0.8333, 0.0, 0.3605], ["C", 0.6667, 0.1667, 0.3605], ["C", 0.8333, 0.5, 0.3605], ["C", 0.0, 0.8333, 0.3605], ["C", 0.0, 0.3333, 0.3605], ["H", 0.1667, 0.6667, 0.3374], ["H", 0.3333, 0.0, 0.3374], ["H", 0.1667, 0.1667, 0.3374], ["H", 0.3333, 0.5, 0.3374], ["H", 0.5, 0.8333, 0.3374], ["H", 0.5, 0.3333, 0.3374], ["H", 0.6667, 0.6667, 0.3374], ["H", 0.8333, 0.0, 0.3374], ["H", 0.6667, 0.1667, 0.3374], ["H", 0.8333, 0.5, 0.3374], ["H", 0.0, 0.8333, 0.3374], ["H", 0.0, 0.3333, 0.3374], ["Si", 0.0019, 0.4952, 0.0008], ["Si", 0.1682, 0.8337, 0.9998], ["Si", 0.0033, 0.001, 0.9991], ["Si", 0.1706, 0.3325, 1.0], ["Si", 0.3395, 0.6678, 0.0005], ["Si", 0.3354, 0.166, 0.9996], ["Si", 0.501, 0.4965, 0.9996], ["Si", 0.665, 0.8308, 0.9983], ["Si", 0.5028, 0.9971, 0.9996], ["Si", 0.6647, 0.3302, 0.9989], ["Si", 0.8327, 0.6669, 0.0004], ["Si", 0.8374, 0.1684, 0.0006], ["C", 0.169, 0.6658, 0.0128], ["C", 0.3361, 0.9979, 0.0129], ["C", 0.1682, 0.1651, 0.014], ["C", 0.336, 0.5015, 0.0137], ["C", 0.5023, 0.8333, 0.0136], ["C", 0.5019, 0.3315, 0.0141], ["C", 0.6678, 0.6668, 0.0133], ["C", 0.8339, 0.9991, 0.012], ["C", 0.6679, 0.1646, 0.0131], ["C", 0.8345, 0.499, 0.012], ["C", 0.0015, 0.8322, 0.0134], ["C", 0.0021, 0.3317, 0.0143], ["Si", 0.1672, 0.6665, 0.0542], ["Si", 0.334, 0.9998, 0.0541], ["Si", 0.1669, 0.1663, 0.0541], ["Si", 0.3339, 0.5004, 0.0542], ["Si", 0.5006, 0.8333, 0.0544], ["Si", 0.5002, 0.3329, 0.0542], ["Si", 0.6666, 0.6667, 0.0541], ["Si", 0.8333, 0.9997, 0.0537], ["Si", 0.6662, 0.1658, 0.0541], ["Si", 0.833, 0.4996, 0.0539], ["Si", 0.0004, 0.8333, 0.0542], ["Si", 0.0004, 0.3327, 0.0546], ["C", 0.1667, 0.5, 0.0678], ["C", 0.3333, 0.8333, 0.0678], ["C", 0.1667, 1.0, 0.0678], ["C", 0.3333, 0.3333, 0.0678], ["C", 0.5, 0.6667, 0.0678], ["C", 0.5, 0.1667, 0.0678], ["C", 0.6667, 0.5, 0.0678], ["C", 0.8333, 0.8333, 0.0678], ["C", 0.6667, 1.0, 0.0678], ["C", 0.8333, 0.3333, 0.0678], ["C", 0.0, 0.6667, 0.0678], ["C", 0.0, 0.1667, 0.0678], ["Si", 0.1667, 0.5, 0.1087], ["Si", 0.3333, 0.8333, 0.1087], ["Si", 0.1667, 1.0, 0.1087], ["Si", 0.3333, 0.3333, 0.1087], ["Si", 0.5, 0.6667, 0.1087], ["Si", 0.5, 0.1667, 0.1087], ["Si", 0.6667, 0.5, 0.1087], ["Si", 0.8333, 0.8333, 0.1087], ["Si", 0.6667, 1.0, 0.1087], ["Si", 0.8333, 0.3333, 0.1087], ["Si", 0.0, 0.6667, 0.1087], ["Si", 0.0, 0.1667, 0.1087], ["C", 0.1667, 0.6667, 0.1223], ["C", 0.3333, 0.0, 0.1223], ["C", 0.1667, 0.1667, 0.1223], ["C", 0.3333, 0.5, 0.1223], ["C", 0.5, 0.8333, 0.1223], ["C", 0.5, 0.3333, 0.1223], ["C", 0.6667, 0.6667, 0.1223], ["C", 0.8333, 0.0, 0.1223], ["C", 0.6667, 0.1667, 0.1223], ["C", 0.8333, 0.5, 0.1223], ["C", 0.0, 0.8333, 0.1223], ["C", 0.0, 0.3333, 0.1223], ["Si", 0.1667, 0.6667, 0.163], ["Si", 0.3333, 0.0, 0.163], ["Si", 0.1667, 0.1667, 0.163], ["Si", 0.3333, 0.5, 0.163], ["Si", 0.5, 0.8333, 0.163], ["Si", 0.5, 0.3333, 0.163], ["Si", 0.6667, 0.6667, 0.163], ["Si", 0.8333, 0.0, 0.163], ["Si", 0.6667, 0.1667, 0.163], ["Si", 0.8333, 0.5, 0.163], ["Si", 0.0, 0.8333, 0.163], ["Si", 0.0, 0.3333, 0.163], ["C", 1.0, 0.5, 0.1765], ["C", 0.1667, 0.8333, 0.1765], ["C", 0.0, 0.0, 0.1765], ["C", 0.1667, 0.3333, 0.1765], ["C", 0.3333, 0.6667, 0.1765], ["C", 0.3333, 0.1667, 0.1765], ["C", 0.5, 0.5, 0.1765], ["C", 0.6667, 0.8333, 0.1765], ["C", 0.5, 1.0, 0.1765], ["C", 0.6667, 0.3333, 0.1765], ["C", 0.8333, 0.6667, 0.1765], ["C", 0.8333, 0.1667, 0.1765], ["Si", 1.0, 0.5, 0.2174], ["Si", 0.1667, 0.8333, 0.2174], ["Si", 0.0, 0.0, 0.2174], ["Si", 0.1667, 0.3333, 0.2174], ["Si", 0.3333, 0.6667, 0.2174], ["Si", 0.3333, 0.1667, 0.2174], ["Si", 0.5, 0.5, 0.2174], ["Si", 0.6667, 0.8333, 0.2174], ["Si", 0.5, 1.0, 0.2174], ["Si", 0.6667, 0.3333, 0.2174], ["Si", 0.8333, 0.6667, 0.2174], ["Si", 0.8333, 0.1667, 0.2174], ["C", 0.1667, 0.6667, 0.231], ["C", 0.3333, 0.0, 0.231], ["C", 0.1667, 0.1667, 0.231], ["C", 0.3333, 0.5, 0.231], ["C", 0.5, 0.8333, 0.231], ["C", 0.5, 0.3333, 0.231], ["C", 0.6667, 0.6667, 0.231], ["C", 0.8333, 0.0, 0.231], ["C", 0.6667, 0.1667, 0.231], ["C", 0.8333, 0.5, 0.231], ["C", 0.0, 0.8333, 0.231], ["C", 0.0, 0.3333, 0.231], ["H", 0.1667, 0.6667, 0.2541], ["H", 0.3333, 0.0, 0.2541], ["H", 0.1667, 0.1667, 0.2541], ["H", 0.3333, 0.5, 0.2541], ["H", 0.5, 0.8333, 0.2541], ["H", 0.5, 0.3333, 0.2541], ["H", 0.6667, 0.6667, 0.2541], ["H", 0.8333, 0.0, 0.2541], ["H", 0.6667, 0.1667, 0.2541], ["H", 0.8333, 0.5, 0.2541], ["H", 0.0, 0.8333, 0.2541], ["H", 0.0, 0.3333, 0.2541], ["Al", 0.1905, 0.0976, 0.7575], ["Al", 0.6999, 0.6639, 0.8311], ["N", 0.9924, 0.8117, 0.9092], ["N", 0.4445, 0.9034, 0.8396], ["Al", 0.4048, 0.9066, 0.8862], ["Al", 0.1029, 0.5886, 0.7122], ["O", 0.8881, 0.7143, 0.7404], ["Si", 0.56, 0.0101, 0.809], ["O", 0.998, 0.0055, 0.8236], ["Al", 0.4175, 0.5697, 0.7612], ["O", 0.1414, 0.6158, 0.9149], ["Si", 0.7413, 0.4188, 0.8621], ["N", 0.2188, 0.9792, 0.784], ["N", 0.5171, 0.6467, 0.84], ["N", 0.1348, 0.148, 0.6671], ["N", 0.7707, 0.2818, 0.6786], ["Al", 0.996, 0.8341, 0.9485], ["Al", 0.9402, 0.5817, 0.7529], ["Al", 0.1139, 0.5013, 0.7783], ["N", 0.9485, 0.88, 0.6816], ["Si", 0.4884, 0.3919, 0.743], ["N", 0.3928, 0.7954, 0.6812], ["O", 0.5842, 0.3319, 0.8775], ["Al", 0.1489, 0.202, 0.8362], ["Al", 0.8474, 0.9612, 0.7935], ["N", 0.6474, 0.8448, 0.628], ["Al", 0.1657, 0.9635, 0.8905], ["Al", 0.0222, 0.324, 0.9462], ["N", 0.2085, 0.8254, 0.875], ["O", 0.0251, 0.4918, 0.9649], ["Si", 0.821, 0.6967, 0.8925], ["O", 0.8096, 0.6981, 0.6291], ["O", 0.701, 0.1775, 0.9111], ["Al", 0.5792, 0.5097, 0.664], ["Al", 0.1577, 0.476, 0.6488], ["Si", 0.8517, 0.1825, 0.8345], ["Si", 0.5103, 0.8338, 0.9441], ["N", 0.3371, 0.1648, 0.9631], ["N", 0.3674, 0.0435, 0.6785], ["Si", 0.7468, 0.4085, 0.6995], ["N", 0.4995, 0.8225, 0.9064], ["Al", 0.3752, 0.1923, 0.7005], ["Al", 0.4344, 0.7315, 0.8151], ["Al", 0.6789, 0.1726, 0.9476], ["Al", 0.2222, 0.7441, 0.6567], ["N", 0.8619, 0.5623, 0.8823], ["O", 0.4652, 0.7182, 0.7359], ["N", 0.8288, 0.1744, 0.6277], ["N", 0.7905, 0.7869, 0.8636], ["Al", 0.7859, 0.1337, 0.6994], ["O", 0.9994, 0.9831, 0.9642], ["N", 0.9898, 0.4748, 0.633], ["Al", 0.6474, 0.6464, 0.9476], ["Al", 0.9017, 0.6104, 0.8116], ["N", 0.354, 0.4368, 0.729], ["O", 0.4261, 0.341, 0.6757], ["Al", 0.4416, 0.2403, 0.8994], ["Si", 0.3778, 0.0386, 0.6423], ["N", 0.4659, 0.8691, 0.7849], ["N", 0.9066, 0.4964, 0.7181], ["N", 0.7415, 0.0487, 0.8106], ["Al", 0.2839, 0.8513, 0.7651], ["N", 0.1854, 0.4914, 0.691], ["O", 0.7185, 0.8628, 0.764], ["O", 0.6889, 0.3363, 0.6265], ["N", 0.4044, 0.9584, 0.7341], ["N", 0.19, 0.097, 0.7192], ["Al", 0.1669, 0.659, 0.9498], ["Al", 0.3915, 0.6132, 0.7034], ["O", 0.3447, 0.6979, 0.9629], ["N", 0.5078, 0.9914, 0.9595], ["O", 0.5186, 0.6328, 0.6754], ["N", 0.7228, 0.4941, 0.8298], ["Al", 0.5899, 0.7286, 0.8828], ["N", 0.8994, 0.4701, 0.787], ["O", 0.8417, 0.0866, 0.8649], ["Al", 0.92, 0.7043, 0.6994], ["N", 0.9742, 0.1638, 0.711], ["O", 0.9968, 0.0744, 0.7688], ["N", 0.1755, 0.3333, 0.9637], ["N", 0.3396, 0.1598, 0.6266], ["N", 0.3038, 0.5526, 0.7961], ["Si", 0.3337, 0.8959, 0.7002], ["N", 0.5628, 0.1678, 0.7969], ["Al", 0.0509, 0.8845, 0.8054], ["N", 0.1643, 0.3294, 0.6285], ["N", 0.3227, 0.2728, 0.8183], ["Al", 0.8497, 0.215, 0.8913], ["Al", 0.1707, 0.2814, 0.8912], ["Al", 0.9996, 0.1578, 0.6425], ["Al", 0.3564, 0.4561, 0.8283], ["Al", 0.155, 0.3426, 0.7185], ["N", 0.3046, 0.652, 0.6316], ["O", 0.8296, 0.6832, 0.9639], ["N", 0.3611, 0.0468, 0.9071], ["N", 0.5159, 0.013, 0.6288], ["O", 0.6682, 0.3133, 0.964], ["N", 0.4991, 0.4888, 0.9634], ["N", 0.6378, 0.8103, 0.9612], ["Al", 0.7292, 0.3395, 0.8084], ["Al", 0.4801, 0.7444, 0.6528], ["O", 0.3322, 0.3115, 0.9111], ["N", 0.3957, 0.2285, 0.7592], ["N", 0.0821, 0.7423, 0.8192], ["Si", 0.675, 0.0141, 0.642], ["N", 0.0207, 0.2897, 0.9083], ["Al", 0.3018, 0.2862, 0.6468], ["Al", 0.3402, 0.0131, 0.9474], ["Si", 0.0474, 0.0591, 0.6978], ["N", 0.1465, 0.6571, 0.7532], ["N", 0.6623, 0.6493, 0.9091], ["N", 0.5795, 0.3135, 0.7206], ["Al", 0.386, 0.1763, 0.7967], ["Al", 0.3353, 0.3291, 0.95], ["Al", 0.9159, 0.1664, 0.749], ["O", 0.8442, 0.1918, 0.9642], ["N", 0.5793, 0.5435, 0.7637], ["Al", 0.8112, 0.8518, 0.6503], ["O", 0.0162, 0.2548, 0.8238], ["N", 0.9694, 0.9876, 0.6263], ["O", 0.4879, 0.4769, 0.6282], ["N", 0.744, 0.991, 0.6727], ["Al", 0.5458, 0.1537, 0.7463], ["N", 0.1155, 0.0933, 0.8741], ["O", 0.064, 0.3534, 0.7531], ["Al", 0.0522, 0.673, 0.8932], ["Al", 0.2446, 0.8272, 0.838], ["Al", 0.5757, 0.902, 0.7495], ["N", 0.1388, 0.7567, 0.6927], ["Al", 0.0971, 0.9641, 0.651], ["N", 0.8403, 0.7581, 0.7994], ["Al", 0.9277, 0.9766, 0.8611], ["Si", 0.8212, 0.3307, 0.6439], ["N", 0.7462, 0.55, 0.6823], ["N", 0.1994, 0.8733, 0.6322], ["Al", 0.7491, 0.7113, 0.7625], ["N", 0.7934, 0.2969, 0.8473], ["N", 0.1668, 0.8303, 0.9611], ["O", 0.2361, 0.3798, 0.8587], ["N", 0.7119, 0.1052, 0.739]]}, "definitions": "The barrier for holes is the channel's valence edge less the insulator's, and that for electrons is the insulator's conduction edge less the channel's. By our own rule, the glass's valence edge passes over one filled level for every 20 anions, which in oxides usually puts it 0.2 to 0.7 eV under the highest, and with nitrogen can put it further. Its conduction edge passes over up to as many empty levels that are spread over fewer than ten atoms.", "run_times": ["r²SCAN and HSE06 on the channel's crystal (8 atoms): 8 s on 16 vCPUs (Intel Xeon).", "melt, quench and vibrations of the glass with PET-MAD, 6 runs (131 atoms): 1,709 to 1,812 s each on 4 vCPUs (Intel Xeon).", "r²SCAN relaxation of the glass in the DFT code, 6 runs (131 atoms): 104 to 210 s each on 16 vCPUs (AMD EPYC, Intel Xeon).", "levels of the glass in the DFT code, once with HSE06 and twice with dielectric-dependent PBE0, 6 runs (131 atoms): 132 to 283 s each on 16 vCPUs (AMD EPYC).", "melt and quench of the insulator on the channel with PET-MAD, 10 runs (308 atoms): 1,050 to 4,921 s each on 16 vCPUs (AMD EPYC, Intel Xeon).", "r²SCAN relaxation of the stack in the DFT code, 10 runs (404 atoms): 134 to 427 s each on 16 vCPUs (AMD EPYC, Intel Xeon)."]}